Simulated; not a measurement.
{"formula": "Ca2FeAl2Si3O12(OH)", "space_group": "P2_1/m", "property": "a calculation that gave no result", "of": {"calculation": "Bader's analysis"}, "method": {"name": "Bader's analysis, for the crystal as relaxed in r²SCAN+U (U = 2.5 eV on Fe)", "program": "dft"}, "notes": ["The remaining notes are on the crystal's structure and ground state.", "In our tests on oxides, the gap in r²SCAN with a U missed measured ones by 0.5 eV on average, and was about as often too wide as too narrow.", "r²SCAN+U can choose the wrong magnetic order, or give one to a crystal that really has none."], "structure": {"cell": {"a": 8.909, "b": 5.651, "c": 10.154, "beta": 115.4}, "sites": [["Ca", "2e", 0.2467, 0.25, 0.3506], ["Ca", "2e", 0.3945, 0.25, 0.0743], ["Fe", "2e", 0.2951, 0.25, 0.7247], ["Al", "2a", 0, 0, 0], ["Al", "2c", 0, 0, 0.5], ["H", "2e", 0.0562, 0.25, 0.8269], ["Si", "2e", 0.6605, 0.25, 0.4521], ["Si", "2e", 0.6862, 0.25, 0.7742], ["Si", "2e", 0.8158, 0.25, 0.1806], ["O", "2e", 0.0515, 0.25, 0.6285], ["O", "2e", 0.0858, 0.25, 0.9311], ["O", "2e", 0.486, 0.25, 0.3164], ["O", "2e", 0.5309, 0.25, 0.8137], ["O", "2e", 0.6211, 0.25, 0.5964], ["O", "2e", 0.9302, 0.25, 0.09], ["O", "2e", 0.9574, 0.25, 0.3537], ["O", "4f", 0.2019, 0.5143, 0.1636], ["O", "4f", 0.2329, 0.507, 0.5392], ["O", "4f", 0.3051, 0.5191, 0.8573]], "relaxed_in": "r²SCAN+U (U = 2.5 eV on Fe)", "starting_structure": "a calculated one from the Materials Project"}, "ground_state": {"method": "r²SCAN+U", "program": "dft", "energy_above_hull_meV_per_atom": 0, "magnetic_order": "antiferromagnetic"}, "notes_on_the_results": {"notes": ["The DFT code has no result, since this run didn't finish."]}, "run_times": {"this_calculation": ["r²SCAN+U single point with Bader charges, stopped by an error, 2 runs (88 atoms, 48 k-points, spin-polarised): 10 to 11 min each on 16 vCPUs (AMD EPYC).", "r²SCAN+U single point with Bader charges, stopped by an error (88 atoms, 48 k-points, spin-polarised): 14 min on 32 vCPUs (AMD EPYC).", "Together these used 13 vCPU-hours."]}}